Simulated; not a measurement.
{"formula": "MgAu4Zn2Al", "space_group": "R-3m", "property": "optical response and colour of a metal", "method": {"name": "r²SCAN", "program": "dft", "known_error": "In our tests on 21 metals, its reflectance near 633 nm missed the measured one by 4 percentage points in the median, but by 19 to 28 in copper, TiN and AuAl₂, and in an earlier test by 38 in VN."}, "notes": ["The spectrum is that of independent particles, without local fields or spin–orbit coupling. The free electrons' damping isn't calculated, but taken as 0.1 eV. The transitions between bands are smeared by 0.1 eV, and their lifetimes, which would smooth peaks and dips, are left out.", "A reflectance is a flat surface's at normal incidence, and the colour is that of its mirror reflection in daylight. They and ε are means over polarisations. The film is free-standing and has that mean ε, and the sunlight is AM1.5G. The sphere is far smaller than the wavelength, and a value for a range is a mean over photon energy. The dip is the lowest clear local minimum from 390 to 750 nm, and its place is only rough.", "r²SCAN puts the filled d bands of Au too high, so any transitions from them begin too low, in a true metal by some tenths of an eV.", "The lowest plasmon is taken as the first energy at which ε₁ rises through zero with an ε₂ under 2, or under 5 if that zero is sharp. The strongest peak of energy loss can lie far higher. Over 8 eV ε₁ often grazes zero, so the plasmon can be many eV wide, and another zero could have counted. Its energy hasn't been tested against measurement."], "structure": {"cell": {"a": 4.5, "c": 22.091}, "sites": [["Mg", "3a", 0, 0, 0], ["Au", "6c", 0, 0, 0.1293], ["Au", "6c", 0, 0, 0.3804], ["Zn", "6c", 0, 0, 0.2549], ["Al", "3b", 0, 0, 0.5]], "relaxed_in": "r²SCAN", "starting_structure": "a calculated one from the Alexandria database"}, "values": {"unscreened_plasma_energy_of_free_electrons_eV": 8.53, "least_unscreened_plasma_energy_over_polarisations_eV": 8.17, "polarisation_of_plasmon_and_onset": "none, as they are those of the mean ε", "lowest_plasmon_eV": 15.16, "interband_onset_eV": null, "reflectance_percent": {"450 nm": 81, "550 nm": 74, "633 nm": 72, "650 nm": 72}, "permittivity_at_633_nm": {"ε1": -17, "ε2": 24}, "dip_in_reflectance": {"wavelength_nm": 650, "reflectance_percent": 72}, "interband_ε2": {"0.5 eV": 33, "0.75 eV": 24, "1 eV": 22, "1.25 eV": 23, "1.5 eV": 23, "2 eV": 23, "3 eV": 5.9, "5 eV": 2.9}, "plasmonic_quality_−ε1/ε2_at_633_nm": 0.73, "colour_CIELAB": {"L*": 89, "a*": 0, "b*": -5, "C*": 5}, "sunlight_absorbed_by_an_opaque_piece_percent": 20, "daylight_through_a_10_nm_film_percent": 16, "width_of_hyperbolic_range_eV": 0.0, "absorption_of_a_small_sphere_in_water_um2_per_um3": {"400 to 700 nm": 9.0, "700 to 1350 nm": 2.8}, "mean_interband_ε2_from_800_to_2500_nm": 24}, "ground_state": {"method": "r²SCAN", "program": "dft", "energy_above_hull_meV_per_atom": 27, "magnetic_order": "none"}, "notes_on_the_results": {"notes": ["The free electrons' plasma energy is 8.53 eV (8.7 across c and 8.2 along c). The mean ε₁ first rises through zero at 6.94 eV, but with an ε₂ of 3.2 that is too damped to count as a plasmon. With such a loss a zero counts only if its width is under a fifth of its energy, and this one's width is more than that energy. The lowest zero that is sharp, or has little loss, is the plasmon at 15.16 eV.", "The mean ε₂ of the transitions between bands is already over 1 at 0.3 eV, the lowest energy that is looked at, so no onset is given. A clear window, in which it stays under 1 just above the plasmon, is looked for only where the plasmon lies under 5 eV.", "Between 0.5 and 5 eV, a small sphere of it in water absorbs with its most prominent peak at 4.51 eV, where its cross-section for each volume is 164 μm² per μm³ and ε is −2.9 + 2.7i. The sphere's plasmon needs ε₁ near −3.5 and a small ε₂."]}, "run_times": {"this_property": ["r²SCAN single point with independent-particle optics (8 atoms, 500 k-points, 98 bands, k·p interpolation between the k-points): 60 s on 4 vCPUs (AMD EPYC)."]}}